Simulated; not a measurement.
{"formula": "Sc6Ni5Sn", "space_group": "Cmmm", "property": "Mössbauer parameters", "of": {"nucleus": "119Sn"}, "method": {"name": "r²SCAN", "program": "dft", "known_error": "In our tests its isomer shifts missed 27 measured ones by 0.12 mm/s on average, and its splittings were typically a quarter off, and too large for tin(II)."}, "notes": ["The parameters are for atoms at rest. Velocities are for the γ ray of 23.87 keV. The splitting has the sign of eQVzz, for the excited level's tabulated quadrupole moment Q of −132 mb (Stone, IAEA, INDC(NDS)-0833, 2021).", "The isomer shift is against CaSnO₃ or SnO₂, from the density at the nucleus by a straight line that is fitted to the measured shifts of 27 sites. How well it ranks similar crystals hasn't been tested.", "Spin–orbit coupling is left out, which can move the gradients at and beside Sn. In our tests it moved some heavy elements' by next to nothing, and Bi's in Bi₂Se₃ by over half."], "structure": {"cell": {"a": 4.558, "b": 13.664, "c": 6.46}, "sites": [["Sc", "4k", 0, 0, 0.2289], ["Sc", "8n", 0, 0.3248, 0.2422], ["Ni", "2b", 0.5, 0, 0], ["Ni", "4i", 0, 0.1641, 0], ["Ni", "4j", 0, 0.1579, 0.5], ["Sn", "2c", 0.5, 0, 0.5]], "relaxed_in": "r²SCAN", "starting_structure": "a calculated one from the Alexandria database"}, "values": {"sites": {"Sn": {"isomer_shift_mm_per_s": 1.81, "quadrupole_splitting_mm_per_s": -0.14, "Vzz_1e21_V_per_m2": 1.67, "asymmetry": 0.34, "Vzz_axis": "along a"}}}, "ground_state": {"method": "r²SCAN", "program": "dft", "energy_above_hull_meV_per_atom": 79, "magnetic_order": "none"}, "notes_on_the_results": {"notes": ["At Sn, a coarser mesh of k-points changes the quadrupole splitting by 0.02 mm/s.", "By Löwdin's projections, Sn's valence shell holds 1.40 s and 3.53 p electrons, of which the p orbital along the axis of Vzz holds 1.18 electrons, and the two across it 1.18 each on average. These counts move charge from anions to cations, so they compare only between sites with like neighbours, and to about 0.03 electron. In our tests an imbalance of under 0.2 electron followed the gradient poorly. In a few test crystals an s electron was worth about +3.6 mm/s of shift, and a p electron −0.4."]}, "run_times": {"this_property": ["r²SCAN single point with electric field gradients (12 atoms, 960 k-points): 38 s on 16 vCPUs (Intel Xeon).", "r²SCAN single point with electric field gradients (12 atoms, 432 k-points): 82 s on 4 vCPUs (Intel Xeon).", "r²SCAN single point (12 atoms, 432 k-points): 94 s on 4 vCPUs (Intel Xeon).", "Together these used 22 vCPU-minutes."]}}